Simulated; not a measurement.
{"formula": "CuAlS2", "space_group": "I-42d", "property": "Seebeck coefficient against doping and temperature", "of": {"carriers": "holes"}, "method": {"name": "Boltzmann equation at a constant relaxation time, on r²SCAN's bands with spin–orbit coupling", "program": "The DFT code and BoltzTraP2 26.3.1", "known_error": "In our only tests with gaps over 1 eV in r²SCAN, on three oxides and TiCoSb, whose gaps reach 2.2 eV, it fell short of all 14 measured coefficients, typically by a third."}, "notes": ["BoltzTraP2 interpolated the bands from 141 k-points that symmetry leaves distinct, and misses further points near the edges by about 1 meV.", "Each mass is that of one parabolic band with as many holes and the same conductivity or Seebeck coefficient.", "The values without an axis are for grains of all orientations side by side.", "While one sign of carrier conducts, the coefficient depends on how the relaxation time changes with energy, and not on its length. The second set of values has scattering in proportion to the density of states, which in doped crystals missed measurements by more, nearly always falling short, and sometimes had the wrong sign.", "Doping only moves the Fermi level in the static crystal's bands, which is crude at 10²¹ per cm³. Phonon drag and polarons are left out, and whether the crystal can be so doped or so heated isn't calculated.", "The remaining notes are on the crystal's structure and ground state.", "r²SCAN puts Cu's and Ag's filled d levels too high, so such a compound's gap is typically 0.6 to 1.1 eV too narrow, and can close."], "values": {"net_doping_per_cm3": [1e+18, 1e+19, 1e+20, 1e+21], "seebeck_coefficient_microvolt_per_K": {"300 K": [564, 370, 201, 98], "600 K": [727, 529, 338, 180], "900 K": [809, 610, 414, 232]}, "seebeck_coefficient_with_scattering_by_density_of_states_microvolt_per_K": {"300 K": [456, 262, 97, 19], "600 K": [593, 396, 207, 64], "900 K": [683, 485, 290, 121]}, "seebeck_coefficient_by_axis_microvolt_per_K": {"a": {"300 K": [578, 383, 210, 97], "600 K": [731, 534, 342, 180], "900 K": [812, 614, 417, 234]}, "c": {"300 K": [548, 354, 189, 99], "600 K": [720, 522, 332, 179], "900 K": [804, 606, 410, 228]}}, "conductivity_over_relaxation_time_1e18_per_ohm_m_s": {"300 K": [0.018, 0.18, 1.6, 12], "600 K": [0.013, 0.13, 1.2, 10], "900 K": [0.0096, 0.096, 0.95, 8.6]}, "conductivity_over_relaxation_time_by_axis_1e18_per_ohm_m_s": {"a": {"300 K": [0.015, 0.15, 1.4, 11], "600 K": [0.011, 0.11, 1.1, 9.5], "900 K": [0.0087, 0.087, 0.86, 7.9]}, "c": {"300 K": [0.024, 0.24, 2.0, 14], "600 K": [0.015, 0.15, 1.5, 12], "900 K": [0.011, 0.11, 1.1, 10]}}, "fermi_level_below_the_valence_band_top_eV": {"300 K": [-0.1, -0.04, 0.03, 0.14], "600 K": [-0.28, -0.16, -0.04, 0.1], "900 K": [-0.51, -0.33, -0.15, 0.05]}, "conductivity_mass_in_electron_masses": {"300 K": [1.6, 1.6, 1.7, 2.3], "600 K": [2.2, 2.2, 2.3, 2.7], "900 K": [2.9, 2.9, 3.0, 3.3]}, "seebeck_mass_in_electron_masses": {"300 K": [1.7, 1.8, 2.1, 3.5], "600 K": [3.0, 3.1, 3.2, 4.0], "900 K": [3.8, 3.8, 3.9, 4.2]}, "highest_power_factor_over_relaxation_time_1e10_W_per_m_K2_s": {"300 K": 12, "600 K": 34, "900 K": 46}, "doping_at_that_power_factor_per_cm3": {"300 K": 1e+21, "600 K": 1e+21, "900 K": 1e+21}, "seebeck_coefficient_at_that_power_factor_microvolt_per_K": {"300 K": 98, "600 K": 180, "900 K": 232}, "with_a_coefficient_of_at_least_100_microvolt_per_K": {"highest_power_factor_over_relaxation_time_1e10_W_per_m_K2_s": {"300 K": 12}, "doping_at_that_power_factor_per_cm3": {"300 K": 9e+20}, "seebeck_coefficient_at_that_power_factor_microvolt_per_K": {"300 K": 100}}, "gap_of_these_bands_eV": 2.27}, "structure": {"cell": {"a": 5.294, "c": 10.478}, "sites": [["Cu", "4a", 0, 0, 0], ["Al", "4b", 0, 0, 0.5], ["S", "8d", 0.2568, 0.25, 0.125]], "relaxed_in": "r²SCAN", "starting_structure": "a measured one from the Crystallography Open Database"}, "ground_state": {"method": "r²SCAN", "program": "dft", "energy_above_hull_meV_per_atom": 0, "magnetic_order": "none"}, "notes_on_the_results": {"notes": ["The bands have a gap of 2.27 eV, against a gap of 2.28 eV without spin–orbit coupling.", "Within 0.3 eV of their top, the valence bands have maxima at Γ (one valley), at Γ (one valley, 0.16 eV lower) and at Γ (one valley, 0.20 eV lower).", "The highest power factor is sought among the dopings of 10¹⁷ to 10²¹ per cm³ that give the coefficient the carriers' own sign, and leave the Fermi level within 0.5 eV of the gap. At 300, 600 and 900 K it is still rising at one of those limits. At 300 K its coefficient is under 100 μV/K in size, so the carriers' own conduction of heat would leave a poor thermoelectric."]}, "run_times": {"this_property": ["r²SCAN+SOC single point with band energies, 3 runs (8 atoms, 75 k-points): from 17 s (bands at 30 k-points) to 30 s (bands at 45 k-points) on 16 vCPUs (AMD EPYC), summing to 71 s.", "BoltzTraP2, band interpolation and Boltzmann transport (8 atoms, 20 bands, 141 irreducible k-points): 11 s on 4 vCPUs (AMD EPYC).", "BoltzTraP2, band interpolation and search for valleys (8 atoms, 20 bands, 141 irreducible k-points): 5 s on 4 vCPUs (AMD EPYC).", "Together these used 20 vCPU-minutes."]}}